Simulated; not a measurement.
{"series": "Core levels after a step on Si(100)-(2×1), with one H on each dimer atom: SiHL₃ binds at Si–H and loses L as HL", "what_changes": "the ligand L", "about": "These values are gathered from the members' own records, and the series may have further members that aren't given here. A pair of members is compared in the methods that have both. The methods disagree on it if two put it in opposite orders, each by more than any stated margin, and it's otherwise too close to tell if one is within that margin. Signs are counted likewise. A percentage is null where the mean size is within the margin. Agreement between methods doesn't show that they're right.", "quantities": [{"quantity": "Si 2p3/2 binding energy from the clean face's vacuum level, in eV", "methods_and_checks": ["Plane-wave PAW DFT in VASP 6.6.1, as the difference of total energies with and without a core hole, corrected on a surface for the hole's periodic images. Each functional takes the same structure, which r²SCAN+rVV10 in our DFT code relaxed, mostly from a learned potential's proposal. Each element's binding energies are tied to one measured line, so the functionals' agreement on their size shows little, and it's their changes between members that test them. The runs have a frozen core, and on our test molecules r²SCAN's 2p shifts of Al, Si, P and S were on average 6 to 7% larger than all-electron PySCF's, by up to 0.6 eV, and some metals' were off by as large a share or more. A small shift whose initial- and final-state parts nearly cancel can be off by a larger one. A member with unlike atoms of an element gives the sort that its note names. Unless the quantity names an element, that atom can be of another element from one member to the next, as the one that binds comes first. Outside metals each face has its own zero, its vacuum level, so a change of binding energy between faces includes that of their potentials, and spectra wouldn't show it as it stands. Members can differ in their site and coverage, and their own records have the known errors."], "members": [{"member": "Cl", "note": "2p3/2 of Si in Cl2HSi, bonded to H and 2 Cl, and to Si of the surface; its sort is unchecked against measurements", "r²SCAN": 106.4, "HSE06": 106.46, "PBEsol": 106.29}, {"member": "NMe₂", "note": "2p3/2 of Si in C4H13N2Si, bonded to H and 2 N, and to Si of the surface; its sort is unchecked against measurements", "r²SCAN": 104.98, "HSE06": 105.02, "PBEsol": 104.94}], "agreement": {"margin": 0.1, "all methods": {"on_each_member's_sign": {"agree": 2, "disagree": 0}, "on_each_pair's_order": {"agree": 1, "disagree": 0}}, "HSE06 against r²SCAN": {"on_each_member's_sign": {"agree": 2, "disagree": 0}, "on_each_pair's_order": {"agree": 1, "disagree": 0}, "mean_difference": 0.05, "mean_absolute_difference_as_percent_of_the_mean_size": 0.0, "mean_absolute_difference_in_changes_between_members_as_percent_of_their_mean_size": 1.4}, "PBEsol against r²SCAN": {"on_each_member's_sign": {"agree": 2, "disagree": 0}, "on_each_pair's_order": {"agree": 1, "disagree": 0}, "mean_difference": -0.075, "mean_absolute_difference_as_percent_of_the_mean_size": 0.1, "mean_absolute_difference_in_changes_between_members_as_percent_of_their_mean_size": 4.9}}}, {"quantity": "shift from the substrate's own line, of a surface atom that the species has changed, in eV", "methods_and_checks": ["Plane-wave PAW DFT in VASP 6.6.1, as the difference of total energies with and without a core hole, corrected on a surface for the hole's periodic images. Each functional takes the same structure, which r²SCAN+rVV10 in our DFT code relaxed, mostly from a learned potential's proposal. Each element's binding energies are tied to one measured line, so the functionals' agreement on their size shows little, and it's their changes between members that test them. The runs have a frozen core, and on our test molecules r²SCAN's 2p shifts of Al, Si, P and S were on average 6 to 7% larger than all-electron PySCF's, by up to 0.6 eV, and some metals' were off by as large a share or more. A small shift whose initial- and final-state parts nearly cancel can be off by a larger one. A member with unlike atoms of an element gives the sort that its note names. Unless the quantity names an element, that atom can be of another element from one member to the next, as the one that binds comes first. Outside metals each face has its own zero, its vacuum level, so a change of binding energy between faces includes that of their potentials, and spectra wouldn't show it as it stands. Members can differ in their site and coverage, and their own records have the known errors."], "members": [{"member": "Cl", "note": "2p3/2 of surface Si bonded to 3 Si, and to Si of the species; its sort is unchecked against measurements", "r²SCAN": 0.17, "HSE06": 0.19, "PBEsol": 0.16}, {"member": "NMe₂", "note": "2p3/2 of surface Si bonded to 3 Si, and to Si of the species; its sort is unchecked against measurements", "r²SCAN": -0.05, "HSE06": -0.02, "PBEsol": -0.03}], "agreement": {"margin": 0.1, "all methods": {"on_each_member's_sign": {"agree": 1, "disagree": 0, "too_close_to_tell": 1}, "on_each_pair's_order": {"agree": 1, "disagree": 0}}, "HSE06 against r²SCAN": {"on_each_member's_sign": {"agree": 1, "disagree": 0, "too_close_to_tell": 1}, "on_each_pair's_order": {"agree": 1, "disagree": 0}, "mean_difference": 0.025, "mean_absolute_difference_as_percent_of_the_mean_size": 22.7, "mean_absolute_difference_in_changes_between_members_as_percent_of_their_mean_size": 4.5}, "PBEsol against r²SCAN": {"on_each_member's_sign": {"agree": 1, "disagree": 0, "too_close_to_tell": 1}, "on_each_pair's_order": {"agree": 1, "disagree": 0}, "mean_difference": 0.005, "mean_absolute_difference_as_percent_of_the_mean_size": 13.6, "mean_absolute_difference_in_changes_between_members_as_percent_of_their_mean_size": 13.6}}}]}